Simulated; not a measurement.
{"fragment": "EtCp", "formula": "C7H9", "abbreviations": {"EtCp": "ethylcyclopentadienyl, C7H9"}, "face": "Rh(100)", "about": "Part of a network of reactions for the thermal atomic layer deposition of Rh on itself. The slab was cut from the crystal at rev-vdW-DF2's lattice (a = 3.811 Å), and is 7.6 Å thick, with its lowest 60% of atoms held. In rev-vdW-DF2 its surface energy is 14% above that of the lowest face that was tried, (111). In rev-vdW-DF2's tests of this slab with Cl, CO and an adatom, a finer k-mesh than the energies' moved an energy of adsorption by up to 0.01 eV (0.6%), a wider cell (where the site was the same) by 0.007 eV (0.4%), and more held layers by 0.02 eV (1.1%), where the percentages are of those energies' mean size.", "method": "Plane-wave PAW DFT. rev-vdW-DF2 made the structures and vibrations, from starts that learned potentials proposed, and r²SCAN+rVV10, optB88-vdW and RPBE are single points on those structures. optB88-vdW is close kin to rev-vdW-DF2, so their agreement shows little, and RPBE has no dispersion, so it binds large fragments too weakly. A star marks what is adsorbed. Each fragment is alone in its cell on a clean face, where a film that grows is crowded and rough. Energies are electronic, with no zero-point energy unless they say so. The slab is Rh80, with its lowest 48 atoms held, in a cell of 1.16 nm² by 25 Å, with a dipole correction. Its k-mesh is 2×2 shifted for structures and 3×3 for energies, which are extrapolated from a Gaussian smearing of 0.2 eV. Each energy had a search for lower electronic states. rev-vdW-DF2's also tested for a magnet, and the other methods have spin only where it found one. Free molecules and solids were relaxed in rev-vdW-DF2 too, in cells and meshes of their own, and each method has one cutoff for them and the slab. Atoms count as bonded within 1.22 times the sum of their covalent radii plus 0.1 Å, and hollows of different stacking aren't told apart. Wavenumbers are with the slab held still, so by the reduced mass the stretch of a bond to one of its atoms is too low, by up to about half where that atom is much the lighter.", "search": "The learned potential PET-MAD relaxed 112 starts, which were made by docking it at random sites. It then tried 96 changes to the lowest. Another learned potential relaxed 144 more starts. DFT relaxed 5 of the proposed structures.", "known_errors": ["Against 9 binding energies of H, O and small molecules on Ru, Rh and Ir, derived from measurements, the mean absolute error was 0.33 eV (29% of the mean size) in rev-vdW-DF2, 0.49 (43%) in r²SCAN+rVV10, 0.33 (29%) in optB88-vdW and 0.29 (25%) in RPBE. In rev-vdW-DF2, all of them were too strong. RPBE's error is mostly that of NH₃ and two alkanes, which it binds too weakly or not at all. In rev-vdW-DF2, 7 differences between them of over 0.2 eV (0.61 on average) were 25% off, and 100% had the right sign. So rev-vdW-DF2 missed our pass mark (0.2 eV and 25%, with differences under 50% off and 85% right in sign). Trends between faces are barely tested. No measured case had a halogen, a precursor or a large ligand, or was on Mo or a compound.", "A random 75 early fragments were searched again, about three times as hard and from another seed. In rev-vdW-DF2 that found a state over 0.1 eV lower (3% of a mean formation energy) in 6 of them, by at most 0.8 eV. The larger ones among them had had about 50 to 65 starts on PET-MAD, where later ones have 112."], "first_starts_that_became_something_else_on_PET-MAD": {"cyclo[C(CH2CH3)CHCCHCH]* + H*": 4, "cyclo[C(CH2CH3)CCHCHCH]* + H*": 4}, "formation_energy_eV": {"reaction": "7 CH4(g) → (EtCp)* + 9.5 H2(g)", "rev-vdW-DF2": 4.18, "r²SCAN+rVV10": 4.7, "optB88-vdW": 4.24, "RPBE": 6.72, "range": "2.54 eV, 51% of their mean size (0.52 eV without RPBE)", "signs": "agree"}, "in_rev-vdW-DF2": {"bonded": "C to 1 Rh (×5)", "bonds_to_the_slab_Å": {"C8–Rh(s)": [2.21], "C9–Rh(s)": [2.3], "C11–Rh(s)": [2.14], "C13–Rh(s)": [2.14], "C15–Rh(s)": [2.13]}, "own_bonds_Å": {"C1–C5": 1.54, "C5–C8": 1.51, "C8–C9": 1.45, "C9–C11": 1.46, "C11–C13": 1.48, "C8–C15": 1.48, "C13–C15": 1.48}, "bader_charge_e": -0.16, "bader_charges_e": {"C1": 0.03, "C5": 0.06, "C8": -0.07, "C9": -0.11, "C11": -0.09, "C13": -0.1, "C15": -0.1}, "work_function_eV": {"clean": 5.37, "with_it": 4.5}, "d_band_centre_of_the_bonded_atoms_when_clean_eV": -1.69, "largest_move_of_a_slab_atom_Å": 0.12, "wavenumbers_cm-1": "41 60 77 115 129 205 213 309 341 385 447 580 587 629 738 746 768 771 817 859 867 919 935 947 1006 1015 1024 1132 1177 1225 1247 1271 1282 1302 1351 1370 1416 1444 1450 2868 2943 2945 3003 3009 3016 3019 3045 3088", "poses_and_their_eV_above_it_on_the_structures_mesh": [["C to 1 Rh (×5)", 0.0], ["C to 1 Rh (×4); C to 2 Rh", 0.0]], "structure_Å": "C1 0.00 0.00 4.39; H2 -0.95 0.21 4.90; H3 0.26 -1.05 4.58; H4 0.78 0.63 4.84; C5 -0.13 0.28 2.88; H6 -0.43 1.33 2.73; H7 -0.93 -0.35 2.46; C8 1.16 0.01 2.15; C9 2.27 0.94 2.12; H10 2.20 1.96 2.49; C11 3.53 0.20 2.05; H12 4.43 0.56 2.56; C13 3.20 -1.24 2.01; H14 3.81 -1.96 2.58; C15 1.72 -1.35 2.04; H16 1.26 -2.19 2.58; Rh(s) 1.13 0.89 0.12; Rh(s) 3.86 0.88 0.05; Rh(s) 3.83 -1.80 0.05; Rh(s) 1.16 -1.82 0.04"}, "run_times": ["a search for a fragment's poses with the learned potential PET-MAD (96 atoms): 630 s on 16 vCPUs (AMD EPYC).", "relaxations with a learned potential, and not DFT (96 atoms): 18 s on one shared H100.", "rev-vdW-DF2 relaxation of a slab, 6 runs (80 to 96 atoms): 67 to 631 s each on 16 vCPUs (AMD EPYC, Intel Xeon).", "rev-vdW-DF2 single point on a slab, with a search for lower electronic states, 3 runs (80 to 96 atoms): 36 to 1,147 s each on 16 vCPUs (AMD EPYC, Intel Xeon).", "r²SCAN+rVV10 single point on a slab, with a search for lower electronic states, 2 runs (80 to 96 atoms): 157 to 235 s each on 16 vCPUs (AMD EPYC).", "optB88-vdW single point on a slab, with a search for lower electronic states, 2 runs (80 to 96 atoms): 129 to 241 s each on 16 vCPUs (Intel Xeon).", "RPBE single point on a slab, with a search for lower electronic states, 2 runs (80 to 96 atoms): 65 to 153 s each on 16 vCPUs (AMD EPYC, Intel Xeon).", "rev-vdW-DF2 force constants of an adsorbate by finite differences in the DFT code, 3 runs (96 atoms): 597 to 2,112 s each on 16 vCPUs (AMD EPYC, Intel Xeon)."]}